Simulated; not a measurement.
{"formula": "Rb2CdCl3F", "space_group": "Immm", "property": "electric field gradients and quadrupole couplings", "method": {"name": "r²SCAN+rVV10", "program": "dft", "known_error": "In our tests on 74 crystals, 83 quadrupole couplings of various elements lay typically 10% from the measured ones, and within 25% four times in five, though small ones can be far off."}, "notes": ["The gradients are for atoms at rest. Vzz is the tensor's principal value of largest size. A coupling is the size of eQVzz/h, for the isotope's tabulated quadrupole moment Q (Stone, IAEA, INDC(NDS)-0833, 2021). A site's number counts its element's sites in the structure's order.", "The remaining notes are on the crystal's structure and ground state.", "The gap of a halide in r²SCAN+rVV10 is typically 25 to 35% too narrow, by our tests."], "caution": "Some of these results are doubtful; see the notes after them.", "values": {"sites": {"Rb": {"Vzz_1e21_V_per_m2": 0.76, "asymmetry": 0.85, "isotope": "87Rb", "quadrupole_coupling_size_MHz": 2.47, "highest_NQR_line_MHz": 1.37}, "Cd": {"Vzz_1e21_V_per_m2": -4.54, "asymmetry": 0.53}, "Cl1": {"Vzz_1e21_V_per_m2": 10.1, "asymmetry": 0.01, "Vzz_axis": "along b (towards a neighbouring Cd)", "isotope": "35Cl", "quadrupole_coupling_size_MHz": 20.0, "highest_NQR_line_MHz": 10.0}, "Cl2": {"Vzz_1e21_V_per_m2": 5.91, "asymmetry": 0.22, "Vzz_axis": "along c (towards a neighbouring Cd)", "isotope": "35Cl", "quadrupole_coupling_size_MHz": 11.7, "highest_NQR_line_MHz": 5.88}, "F": {"Vzz_1e21_V_per_m2": 9.68, "asymmetry": 0.07}}}, "structure": {"cell": {"a": 4.421, "b": 5.165, "c": 16.505}, "sites": [["Rb", "4i", 0, 0, 0.3564], ["Cd", "2a", 0, 0, 0], ["Cl", "2d", 0.5, 0, 0.5], ["Cl", "4i", 0, 0, 0.1598], ["F", "2b", 0, 0.5, 0.5]], "relaxed_in": "r²SCAN+rVV10", "starting_structure": "a calculated one from the Alexandria database"}, "ground_state": {"method": "r²SCAN+rVV10", "program": "dft", "energy_above_hull_meV_per_atom": 22, "magnetic_order": "none"}, "notes_on_the_results": {"notes": ["By Löwdin's projections, Cl1's p orbital along the axis of Vzz holds 1.83 electrons, and the two across it 1.96 each on average; Cl2's p orbital along the axis of Vzz holds 1.87 electrons, and the two across it 1.95 each on average. These counts move charge from anions to cations, so they compare only between sites with like neighbours, and to about 0.03 electron. In our tests an imbalance of under 0.2 electron followed the gradient poorly.", "Where the asymmetry is near 1, Vzz's sign and axis say little."]}, "run_times": {"this_property": ["r²SCAN+rVV10 single point with electric field gradients (7 atoms, 240 k-points): 23 s on 4 vCPUs (Intel Xeon).", "r²SCAN+rVV10 single point (7 atoms, 240 k-points): 12 s on 4 vCPUs (AMD EPYC).", "Together these used 2.3 vCPU-minutes."]}}